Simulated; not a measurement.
{"formula": "MnVSbO6", "space_group": "Pbcn", "property": "a calculation that gave no result", "of": {"calculation": "magnetocrystalline anisotropy", "settings": {"functional": "r2SCAN", "self-consistent": false}}, "method": {"name": "magnetocrystalline anisotropy, for the crystal as relaxed in r²SCAN+U (U = 1.7 eV on Mn and 1 eV on V)", "program": "dft"}, "notes": ["The remaining notes are on the crystal's structure and ground state.", "In our tests on oxides of divalent Mn or Ni, the gap in r²SCAN with a U was mostly too narrow, by up to 1.8 eV.", "r²SCAN+U can choose the wrong magnetic order, or give one to a crystal that really has none."], "caution": "The crystal's structure or ground state is in some doubt; see the notes after the results.", "structure": {"cell": {"a": 4.658, "b": 17.191, "c": 4.96}, "sites": [["Mn", "4c", 0, 0.0583, 0.25], ["V", "4c", 0, 0.3983, 0.25], ["Sb", "4c", 0, 0.7184, 0.25], ["O", "8d", 0.204, 0.3673, 0.5573], ["O", "8d", 0.2453, 0.2947, 0.0752], ["O", "8d", 0.2485, 0.4571, 0.1111]], "relaxed_in": "r²SCAN+U (U = 1.7 eV on Mn and 1 eV on V)", "starting_structure": "a measured one from the Crystallography Open Database"}, "ground_state": {"method": "r²SCAN+U", "program": "dft", "energy_above_hull_meV_per_atom": 0, "magnetic_order": "ferromagnetic", "kind_of_order_is_decided_in_this_method": false}, "notes_on_the_results": {"notes": ["The anisotropy is not settled, since the spins' response to spin–orbit coupling comes out unstable. An unstable response may be the method's fault, or the calculated collinear order may be no minimum.", "The remaining notes are on the crystal's structure and ground state.", "The magnetic order is undecided, since the lowest states are too close to rank with confidence."]}, "run_times": {"this_calculation": ["r²SCAN single point with force-theorem magnetic anisotropy, stopped by an error, 3 runs (36 atoms, 30 k-points, spin-polarised): 65 s to 3.9 min each on 16 vCPUs, summing to 6.6 min."]}}